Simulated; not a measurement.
{"formula": "HfZr2Ni2Pd2Sb4", "space_group": "Pm", "property": "plasma frequency and Fermi velocity", "method": {"name": "r²SCAN", "program": "The DFT code and BoltzTraP2 26.3.1", "known_error": "In our tests on 28 metals, its plasma frequencies missed the measured ones by 13% in the median and were mostly too high, most of all in the magnets Fe and FeSn, at 1.7 and 2.6 times the measured."}, "notes": ["BoltzTraP2 interpolated the bands from 683 irreducible k-points. The sums over the Fermi surface are at 300 K, without spin–orbit coupling. The plasma frequency is Drude's, unscreened. All electrons are taken to have one mean free path λ, which isn't calculated. Correlations that make electrons heavier are left out."], "values": {"plasma_frequency_eV": 1.31, "rms_fermi_velocity_1e5_m_per_s": 2.19, "resistivity_times_mean_free_path_1e-16_ohm_m2": 70.1, "lowest_plasma_frequency_eV": 0.85, "highest_plasma_frequency_eV": 1.68, "resistivity_times_mean_free_path_along_best_axis_1e-16_ohm_m2": 51.4, "resistivity_times_mean_free_path_along_worst_axis_1e-16_ohm_m2": 121}, "structure": {"cell": {"a": 6.906, "b": 4.136, "c": 7.675, "beta": 90.12}, "sites": [["Hf", "1a", 0, 0, 0], ["Zr", "1b", 0.0639, 0.5, 0.5877], ["Zr", "1b", 0.5406, 0.5, 0.4967], ["Ni", "1a", 0.9191, 0, 0.3491], ["Ni", "1b", 0.1368, 0.5, 0.2335], ["Pd", "1a", 0.3651, 0, 0.7233], ["Pd", "1b", 0.6812, 0.5, 0.8631], ["Sb", "1a", 0.2864, 0, 0.3673], ["Sb", "1a", 0.7799, 0, 0.6642], ["Sb", "1b", 0.2883, 0.5, 0.929], ["Sb", "1b", 0.7659, 0.5, 0.194]], "relaxed_in": "r²SCAN", "starting_structure": "a calculated one from the Open Quantum Materials Database"}, "ground_state": {"method": "r²SCAN", "program": "dft", "energy_above_hull_meV_per_atom": 121, "magnetic_order": "none"}, "notes_on_the_results": {"notes": ["The plasma frequency is 1.68 eV along b, 1.26 at 12° from c and 0.85 at 12° from the normal to the bc plane, with a root mean square of 1.31. On their own k-mesh, these sums have 0.27 states per eV and atom at the Fermi level.", "The resistivity times λ is 51.4 × 10⁻¹⁶ Ω m² along b, 66.1 at 15° from c and 121 at 15° from the normal to the bc plane, with a harmonic mean of 70.1."]}, "run_times": {"this_property": ["r²SCAN single point with band energies, 5 runs (11 atoms, 210 k-points): from 23 s (bands at 95 k-points) to 65 s (bands at 320 k-points) on 16 vCPUs (AMD EPYC), summing to 3.7 min.", "BoltzTraP2, band interpolation and Boltzmann transport, 3 runs (11 atoms, 4 bands): from 3 s (95 irreducible k-points) to 6 s (683 irreducible k-points) on 4 vCPUs (AMD EPYC), summing to 13 s.", "Together these used 60 vCPU-minutes."]}}